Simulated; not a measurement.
{"formula": "Cs4Sb2O5", "space_group": "Cm", "property": "Seebeck coefficient against doping and temperature", "of": {"carriers": "holes"}, "method": {"name": "Boltzmann equation at a constant relaxation time, on HSE06's bands with spin–orbit coupling, as our own script fitted them to its levels and r²SCAN's", "program": "The DFT code and BoltzTraP2 26.3.1", "known_error": "In our only tests with gaps over 1 eV in r²SCAN, on three oxides and TiCoSb, whose gaps reach 2.2 eV, it fell short of all 14 measured coefficients, typically by a third. Our checks add no k-points between the lines that a note describes, so a value can occasionally be off by several times what they show, above all where many bands cross near an edge, as in a supercell."}, "notes": ["Each mass is that of one parabolic band with as many holes and the same conductivity or Seebeck coefficient.", "The values without an axis are for grains of all orientations side by side. In so low a symmetry the axes are the conductivity's principal ones, which are found anew at each doping and temperature.", "While one sign of carrier conducts, the coefficient depends on how the relaxation time changes with energy, and not on its length. The second set of values has scattering in proportion to the density of states, which in doped crystals missed measurements by more, nearly always falling short, and sometimes had the wrong sign.", "The highest power factor is sought among the dopings of 10¹⁷ to 10²¹ per cm³ that give the coefficient the carriers' own sign, and leave the Fermi level within 0.5 eV of the gap.", "Doping only moves the Fermi level in the static crystal's bands, which is crude at 10²¹ per cm³. Phonon drag and polarons are left out, and whether the crystal can be so doped or so heated isn't calculated.", "The remaining notes are on the crystal's structure and ground state.", "A real form can lie above another if it is made at high pressure or temperature. DFT can also misrank two forms, as r²SCAN puts rutile above anatase, and hcp Co above bcc.", "The gap in r²SCAN+rVV10 is typically 20 to 30% too narrow, by our tests."], "caution": "The crystal's structure or ground state is in some doubt; see the notes after the results.", "values": {"net_doping_per_cm3": [1e+18, 1e+19, 1e+20, 1e+21], "seebeck_coefficient_microvolt_per_K": {"300 K": [625, 428, 245, 96], "600 K": [717, 519, 322, 128], "900 K": [742, 544, 345, 142]}, "seebeck_coefficient_with_scattering_by_density_of_states_microvolt_per_K": {"300 K": [523, 326, 140, 32], "600 K": [640, 442, 247, 78], "900 K": [695, 496, 299, 110]}, "seebeck_coefficient_by_axis_microvolt_per_K": {"best conducting": {"300 K": [630, 433, 249, 92], "600 K": [715, 516, 319, 122], "900 K": [738, 540, 341, 137]}, "second": {"300 K": [615, 419, 235, 91], "600 K": [712, 513, 317, 142], "900 K": [753, 555, 356, 154]}, "third": {"300 K": [625, 429, 247, 109], "600 K": [728, 530, 334, 125], "900 K": [740, 541, 343, 141]}}, "conductivity_over_relaxation_time_1e18_per_ohm_m_s": {"300 K": [0.011, 0.11, 1.0, 7.5], "600 K": [0.0068, 0.068, 0.66, 5.3], "900 K": [0.0048, 0.048, 0.47, 3.9]}, "conductivity_over_relaxation_time_by_axis_1e18_per_ohm_m_s": {"best conducting": {"300 K": [0.016, 0.16, 1.5, 11], "600 K": [0.01, 0.1, 0.99, 7.9], "900 K": [0.007, 0.07, 0.69, 5.7]}, "second": {"300 K": [0.0091, 0.09, 0.83, 5.5], "600 K": [0.0052, 0.052, 0.51, 4.2], "900 K": [0.0038, 0.038, 0.37, 3.2]}, "third": {"300 K": [0.0078, 0.078, 0.72, 5.4], "600 K": [0.0051, 0.051, 0.5, 3.9], "900 K": [0.0036, 0.036, 0.35, 2.9]}}, "fermi_level_below_the_valence_band_top_eV": {"300 K": [-0.12, -0.06, 0.01, 0.1], "600 K": [-0.31, -0.2, -0.07, 0.06], "900 K": [-0.53, -0.35, -0.17, 0.03]}, "conductivity_mass_in_electron_masses": {"300 K": [2.5, 2.6, 2.7, 3.8], "600 K": [4.1, 4.1, 4.3, 5.3], "900 K": [5.9, 5.9, 6.0, 7.2]}, "seebeck_mass_in_electron_masses": {"300 K": [2.8, 2.8, 3.0, 3.4], "600 K": [2.8, 2.8, 2.8, 2.5], "900 K": [2.3, 2.3, 2.3, 1.9]}, "highest_power_factor_over_relaxation_time_1e10_W_per_m_K2_s": {"300 K": 8.5, "600 K": 10, "900 K": 9.2}, "doping_at_that_power_factor_per_cm3": {"300 K": 4e+20, "600 K": 5e+20, "900 K": 5e+20}, "seebeck_coefficient_at_that_power_factor_microvolt_per_K": {"300 K": 147, "600 K": 190, "900 K": 198}, "gap_of_these_bands_eV": 3.79}, "structure": {"cell": {"a": 10.508, "b": 6.895, "c": 8.115, "beta": 99.52}, "sites": [["Cs", "2a", 0, 0, 0], ["Cs", "2a", 0.0089, 0, 0.5127], ["Cs", "2a", 0.3316, 0, 0.3497], ["Cs", "2a", 0.6623, 0, 0.6506], ["Sb", "2a", 0.3585, 0, 0.8399], ["Sb", "2a", 0.6562, 0, 0.1825], ["O", "2a", 0.5419, 0, 0.9602], ["O", "4b", 0.0861, 0.2854, 0.287], ["O", "4b", 0.378, 0.2131, 0.6957]], "relaxed_in": "r²SCAN+rVV10", "starting_structure": "a calculated one from the Materials Project"}, "ground_state": {"method": "r²SCAN+rVV10", "program": "dft", "energy_above_hull_meV_per_atom": 11, "magnetic_order": "none"}, "notes_on_the_results": {"notes": ["The bands are r²SCAN's, corrected by a fit to HSE06's own levels at 40 k-points. Near the edges the fit misses a point that is left out of it by about 2 meV, on average.", "The bands have a gap of 3.79 eV, against a gap of 3.11 eV in r²SCAN with spin–orbit coupling.", "Within 0.3 eV of their top, the valence bands have maxima at Γ (one valley), at a point near k = (0, 0.42, 0.5) (2 valleys, 0.07 eV lower) and at the zone-boundary point k = (1, 0, 0) (one valley, 0.18 eV lower). Here k is in the reciprocal axes of the conventional cell. Valleys with a barrier of under 15 meV between them count as one. Where two bands cross, the interpolation can make the crossing look like a valley.", "The sums count the calculated bands' states within 1.2 eV of the band edges, with BoltzTraP2's limit on the Fermi function's argument (fd._FD_XMAX) set to 60. For the second set, our script finds the mean squared velocity at each energy in bins of 0.005 meV, on up to eight randomly shifted k-meshes.", "BoltzTraP2 interpolated the bands from 888 k-points that symmetry leaves distinct, and misses further points near the edges by about 1 meV. The crystal's lattice planes lie up to 8.0 Å apart, so each k-point near a band edge was put on a line of 12 across the zone, at right angles to those planes. As a check, the sums were repeated with lines of half as many, and with a Fourier series that is smoother from one line to the next, each time with other random shifts. That changes the given tables of Seebeck coefficients and conductivities by 1% or less, with a coefficient's size taken as at least 86 μV/K and at most 500.", "The remaining notes are on the crystal's structure and ground state.", "The crystal lies 11 meV per atom above another structure of this formula, one built by analogy with a form of Rb₄Sb₂O₅, in space group Pnma."]}, "run_times": {"this_property": ["r²SCAN single point, 2 runs (11 atoms): 10 s (36 k-points) and 24 s (144 k-points) on 4 vCPUs (AMD EPYC).", "r²SCAN single point with band energies (11 atoms, 36 k-points, bands at 77 k-points): 11 s on 16 vCPUs (AMD EPYC).", "r²SCAN single point with band energies (11 atoms, 36 k-points, bands at 5 k-points): 10 s on 4 vCPUs (AMD EPYC).", "r²SCAN+SOC single point with band energies, 7 runs (11 atoms, 36 k-points): from 13 s (bands at 7 k-points) to 48 s (bands at 103 k-points) on 16 vCPUs (AMD EPYC), summing to 3.3 min.", "Gaussian-process model of a hybrid's correction to the bands, 3 runs: 2 s each on 4 vCPUs (AMD EPYC), summing to 6 s.", "HSE06+SOC single point with band energies, 2 runs (11 atoms, 16 k-points, light settings): 2.1 min (bands at 15 k-points) and 3.5 min (bands at 18 k-points) on 16 vCPUs (AMD EPYC).", "r²SCAN+SOC single point with band energies, 5 runs (11 atoms, 36 k-points): from 67 s (bands at 120 k-points) to 1.9 min (bands at 121 k-points) on 16 vCPUs (Intel Xeon), summing to 7.0 min.", "BoltzTraP2, band interpolation and Boltzmann transport, 3 runs (11 atoms, 16 bands): from 21 s (606 irreducible k-points) to 34 s (888 irreducible k-points) on 4 vCPUs (AMD EPYC), summing to 84 s.", "BoltzTraP2, band interpolation and search for valleys (11 atoms, 16 bands, 291 irreducible k-points): 6 s on 4 vCPUs (AMD EPYC).", "Together these used 4.4 vCPU-hours."]}}